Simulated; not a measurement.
{"formula": "Ti8PtSn2", "space_group": "C2/m", "property": "magnetic ground state among collinear orders", "method": {"name": "r²SCAN", "program": "dft", "known_error": "On metals with no moment on V to Ni or in an f shell in our tests, it told rightly whether a magnet has a net moment or is an antiferromagnet in 4 of 7, gave moments to 7 of 18 that have no magnetic order, and made weak magnets' moments several times too large. Its competing phases and elements may have used any of our builds. Put on one zero, their energies agreed within 0.13 meV per atom in nine of ten, but about one magnetic run in fifty ended in another state."}, "notes": ["The moments are spins alone, and a site's is that within a sphere whose radius is about 0.4 of its atom's shortest bond.", "A label such as Ti1 counts that element's sites, in the structure's order.", "The values with spin–orbit coupling rest on a further run, with no atom moved and the spins started along c. All the others leave it out.", "r²SCAN can give a metal moments that are too large, or that the real one lacks, and can choose the wrong order."], "caution": "Some of these results are doubtful; see the notes after them.", "structure": {"cell": {"a": 15.506, "b": 4.704, "c": 5.328, "beta": 94.32}, "sites": [["Ti", "4i", 0.086, 0, 0.5534], ["Ti", "4i", 0.1613, 0, 0.1104], ["Ti", "4i", 0.2665, 0, 0.6631], ["Ti", "4i", 0.4568, 0, 0.7265], ["Pt", "2a", 0, 0, 0], ["Sn", "4i", 0.3478, 0, 0.1999]], "relaxed_in": "r²SCAN", "starting_structure": "a calculated one from the Alexandria database"}, "values": {"magnetic_order": "antiferromagnetic", "kind_of_order_is_decided_in_this_method": true, "net_moment_μB_per_formula_unit": 0.0, "site_moments_μB": {"Ti1": [0.6, -0.6], "Ti2": [0.56, -0.56], "Ti3": [0.85, -0.85], "Ti4": [0.57, -0.57]}, "with_spin_orbit": {"sizes_of_spin_moments_μB": {"Ti": {"from": 0.56, "to": 0.85}}}, "without_it_on_the_same_k_points": {"sizes_of_spin_moments_μB": {"Ti": {"from": 0.56, "to": 0.85}}}, "list_of_orders": [{"order": "the ground state's order (spins opposed in all of the Ti1–Ti1 pairs at 2.59 Å, all of the Ti1–Ti2 pairs at 2.77 Å, none of the Ti1–Ti3 pairs at 2.85 Å and all of the Ti4–Ti4 pairs at 2.85 Å)", "energy_meV_per_magnetic_atom": -6.2}, {"order": "spins opposed in none of the Ti1–Ti1 pairs at 2.59 Å, none of the Ti1–Ti2 pairs at 2.77 Å, all of the Ti1–Ti3 pairs at 2.85 Å and none of the Ti4–Ti4 pairs at 2.85 Å (0.2 to 0.8 μB on Ti)", "energy_meV_per_magnetic_atom": -1.7}, {"order": "spins opposed in none of the Ti1–Ti1 pairs at 2.59 Å, all of the Ti1–Ti2 pairs at 2.77 Å, none of the Ti1–Ti3 pairs at 2.85 Å and none of the Ti4–Ti4 pairs at 2.85 Å", "energy_meV_per_magnetic_atom": -0.6}, {"order": "parallel spins (0.2 to 1.0 μB on Ti)", "energy_meV_per_magnetic_atom": 0}]}, "ground_state": {"method": "r²SCAN", "program": "dft", "energy_above_hull_meV_per_atom": 87}, "notes_on_the_results": {"notes": ["By their coarse meshes of k-points, the list's energies can be several meV off.", "Spins are opposed in all of the Ti1–Ti1 pairs at 2.68 Å and in all of the Ti1–Ti2 pairs at 2.71 Å.", "This is the lowest state found from 46 collinear starts. The list's distances and energies, per Ti, are from rougher runs with fewer k-points, on the structure relaxed from parallel spins. With the two compared states relaxed and with the full k-points, this state lies 13.9 meV per Ti below parallel spins. The list leaves out further states, from +0.6 up."]}}